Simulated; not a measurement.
{"formula": "YNi6Ge4", "space_group": "P-6m2", "property": "relaxed structure and formation energy", "method": {"name": "r²SCAN", "program": "dft", "known_error": "On alloys and other crystals with few anions or none in our tests, it missed measured formation enthalpies by 0.05 eV per atom and volumes by 1.5% on average. Its competing phases and elements may have used any of our builds. Put on one zero, their energies agreed within 0.13 meV per atom in nine of ten, but about one magnetic run in fifty ended in another state."}, "notes": ["A learned potential took the relaxation's first steps, and DFT finished it. No distortion of lower symmetry was looked for, except any that an order of spins or orbitals brings, so the crystal may be unstable against one.", "The hull is built from a list of measured and predicted phases of these elements, in the same method. Most of those were relaxed by a learned potential and then loosely by DFT, which in a few left the potential's cell as it was.", "In our tests the cohesive energies of 22 transition metals missed by 0.4 eV per atom on average, and a compound carries its elements' errors in proportion.", "The states at the Fermi level are averaged over about 0.1 eV.", "A label such as Ni1 counts that element's sites, in the structure's order.", "The formation energy is relative to hcp Y (ferromagnetic in r²SCAN, unlike the real metal; the moments lower that metal by about 40 meV per Y atom), ferromagnetic fcc Ni and diamond Ge.", "Our list of phases has no other structure of this formula, so none was compared."], "values": {"formation_energy_eV_per_atom": -0.469, "energy_above_hull_meV_per_atom": 7, "cohesive_energy_eV_per_atom": 4.79, "band_gap_eV": 0.0, "states_at_fermi_level_per_eV_per_atom": 0.57, "unenhanced_sommerfeld_coefficient_mJ_per_K2_per_mol_of_atoms": 1.34, "density_g_per_cm3": 8.21, "volume_Å3_per_atom": 13.45, "magnetic_order": "none", "dimensions_of_bonding": 3, "is_polar": false, "nearest_neighbours_Å": {"Ni–Ge": 2.33, "Y–Ge": 2.93}, "neighbours": {"Y": "6 Ge at 2.93 Å and 12 Ni (6 at 3.05 and 6 at 3.40 Å)", "Ni1": "5 Ge (1 at 2.38 and 4 at 2.46 Å), 6 Ni (2 at 2.63 and 4 at 2.80 Å) and 2 Y at 3.40 Å", "Ni2": "4 Ge (2 at 2.33 and 2 at 2.40 Å), 6 Ni (2 at 2.59 and 4 at 2.80 Å) and 2 Y at 3.05 Å", "Ge1": "9 Ni (3 at 2.38 and 6 at 2.40 Å)", "Ge2": "6 Ni (2 at 2.33 and 4 at 2.46 Å), 2 Ge at 2.86 Å and 2 Y at 2.93 Å"}, "shortest_distances_of_other_pairs_Å": {"Y–Y": 3.75}, "lowest_mixture_of_other_formulas": [{"formula": "YNi5Ge3", "space_group": "Pnma", "share_of_atoms": 0.545, "formation_energy_eV_per_atom": -0.523, "structure_is_from": "the Materials Project"}, {"formula": "Ni3Ge2", "space_group": "Pnma", "share_of_atoms": 0.303, "formation_energy_eV_per_atom": -0.271, "structure_is_by_analogy": true}, {"formula": "YNi2Ge2", "space_group": "I4/mmm", "share_of_atoms": 0.151, "formation_energy_eV_per_atom": -0.717, "structure_is_from": "the Materials Project"}], "energy_above_that_mixture_meV_per_atom": 7}, "structure": {"cell": {"a": 6.751, "c": 3.748}, "sites": [["Y", "1a", 0, 0, 0], ["Ni", "3j", 0.5369, 0.4631, 0], ["Ni", "3k", 0.2056, 0.7944, 0.5], ["Ge", "1c", "1/3", "2/3", 0], ["Ge", "3k", 0.8079, 0.1921, 0.5]], "relaxed_in": "r²SCAN", "before_relaxation": {"source": "a calculated one from the Alexandria database", "space_group": "P-6m2", "cell": {"a": 6.825, "c": 3.779}, "sites": [["Y", "1a", 0, 0, 0], ["Ni", "3j", 0.537, 0.463, 0], ["Ni", "3k", 0.2055, 0.7945, 0.5], ["Ge", "1c", "1/3", "2/3", 0], ["Ge", "3k", 0.808, 0.192, 0.5]]}}, "notes_on_the_results": {"notes": ["The relaxed crystal is itself among the listed phases, one from Alexandria.", "No lower state came from starting with parallel or opposed spins."]}, "run_times": {"relaxation_and_ground_state": ["The learned potential PET-OMat, first guess at the structure, which DFT may not use (11 atoms): 9 s on 4 vCPUs (AMD EPYC).", "r²SCAN single point, 10 runs (11 atoms): from 13 s (270 k-points, light settings) to 51 s (270 k-points, spin-polarised, light settings) on 4 vCPUs, summing to 4.7 min.", "r²SCAN single point, 3 runs (spin-polarised, light settings): from 18 s (22 atoms, 135 k-points) to 37 s (22 atoms, 180 k-points) on 16 vCPUs (AMD EPYC), summing to 76 s.", "r²SCAN relaxation, 2 runs (11 atoms): 11 s (360 k-points, 5 steps) and 17 s (832 k-points, 4 steps) on 16 vCPUs (AMD EPYC).", "r²SCAN single point with band energies (11 atoms, 396 k-points, bands at 148 k-points): 13 s on 16 vCPUs (AMD EPYC).", "Together these used 51 vCPU-minutes."]}}